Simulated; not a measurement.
{"formula": "Tl3La2NpTe6", "space_group": "C2/m", "property": "Bader charges", "method": {"name": "r²SCAN+rVV10, with Bader's analysis of the density", "program": "our DFT code", "known_error": "In our tests on over 100 crystals, our DFT code's and VASP's mean charges of an element differed by 0.01 e in the median, and by about 0.3 e at most, in perchlorates, where our DFT code's match a calculation with all the electrons."}, "notes": ["A Bader charge is not an oxidation state: in a salt it's usually smaller, and in an alloy it also counts how the atoms share the space.", "Our own script averages the atoms' charges, and gives any maximum of the density on a bond between two like atoms of a non-metal or metalloid to those atoms.", "The values leave out spin–orbit coupling.", "The remaining notes are on the crystal's structure and ground state.", "A partly filled 5f shell has several states in r²SCAN, and a calculation can end in one that is up to 0.1 eV per atom above the lowest, with another gap and another ranking of the magnetic orders.", "The ground state's moments on neptunium are the spins alone, without the orbital moments that spin–orbit coupling brings. The real moments on neptunium, and their order, may be quite different, or they may vanish.", "With moments on an open 5f shell, the gap in r²SCAN+rVV10 was typically one to two thirds of HSE06's in our tests, both without spin–orbit coupling, which may narrow them.", "With spin–orbit coupling a gap in r²SCAN+rVV10 is usually too narrow, so it needn't be nearer the real one than the gap without.", "r²SCAN+rVV10 can choose the wrong magnetic order, or give one to a crystal that really has none."], "caution": "The crystal's structure or ground state is in some doubt; see the notes after the results.", "structure": {"cell": {"a": 7.969, "b": 13.801, "c": 8.458, "beta": 108.3}, "sites": [["Tl", "2a", 0, 0, 0], ["Tl", "4g", 0, 0.3322, 0], ["La", "4h", 0, 0.1665, 0.5], ["Np", "2d", 0, 0.5, 0.5], ["Te", "4i", 0.247, 0, 0.7248], ["Te", "8j", 0.2384, 0.3359, 0.7232]], "relaxed_in": "r²SCAN+rVV10", "starting_structure": "a calculated one from the Alexandria database"}, "values": {"mean_charges_e": {"Tl": 0.49, "La": 1.72, "Np": 1.66, "Te": -1.09}, "mean_basin_volumes_Å3": {"Tl": 32.8, "La": 23.8, "Np": 24.3, "Te": 45.2}}, "ground_state": {"method": "r²SCAN+rVV10", "program": "our DFT code", "energy_above_hull_meV_per_atom": 1, "magnetic_order": "antiferromagnetic", "kind_of_order_is_decided_in_this_method": false}, "notes_on_the_results": {"notes": ["The remaining notes are on the crystal's structure and ground state.", "The magnetic order is undecided, since the lowest states are too close to rank with confidence. The spins lie 8.0 Å or more apart and hardly couple, so they would be paramagnetic at all but the lowest temperatures.", "The gap depends on the order: in r²SCAN+rVV10 and on the same k-points, another state, with a net moment of 4.0 μB per formula unit, has a gap that is 0.07 eV narrower.", "The ground state's band edges weren't searched for again with spin–orbit coupling, so its gap with that may be too wide."]}, "run_times": {"this_property": ["Our DFT code, r²SCAN+rVV10 single point with Bader charges (24 atoms, 48 k-points, spin-polarised): 2.1 min on 16 vCPUs (Intel Xeon)."]}}